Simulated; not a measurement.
{"material": "amorphous SiO₂/largely crystalline HfO₂ with an oxide layer of 50% Al and 50% Lu", "family": "dipole layers between amorphous silica and largely crystalline hafnia", "design": {"dopant": "Al", "codopant": "Lu", "share": 50}, "added_cations_1e14_per_cm2": {"Al": 3.63, "Lu": 3.63}, "method": "Learned potentials made this structure. NEP89 quenched the two films, and PET-MAD relaxed them, and then, with every mass set to 25 u, melted the middle of the stack at 5000 K, held it at 3200 K for 4.5 ps, cooled it to 1400 K in 9 ps and then to 100 K, and relaxed it. r²SCAN at 500 eV (PAW, Γ point, dipole correction) then relaxed it for up to 12 steps, towards 0.12 eV/Å. Atoms tagged 0 stayed where the potentials put them, and those tagged 2 moved as one body. The undoped stacks' and crystalline oxides' values were calculated beforehand in the DFT code, with the same PAW files. A threshold shift is the vacuum step of a blank, which is the same stack with a layer of HfO₂, less this stack's.", "check_against_measurements": "This method missed its check: for six elements, differences between mean shifts were 0.32 V off, where 0.25 was allowed and predicting no change gives 0.44. That supports a large change's direction, and not its size. The other quantities are unchecked. Measured with Al alone, in other stacks: +40 mV for each 10¹⁴/cm² (Suarez-Segovia et al., IEEE Electron Device Letters), and +0.12 V for 0.56 nm of its oxide (Zheng et al., IEEE Transactions on Electron Devices, 2022). No measured shift was compared for Lu.", "limits": "There is no silicon channel, gate metal or fixed charge, and the layer was put at the interface by hand. The potentials have no explicit long-range electrostatics. PET-MAD's energies favour large dipoles more than r²SCAN's do, so it probably exaggerates differences between layers. The slab's free faces can set its gap. The melt's height is fixed by an assumed volume for each oxide, which the added thickness mostly repeats.", "note": "This is one small glass. Its step scatters from glass to glass by 0.6 to 1.2 V, depending on the layer, so only the mean of many is a prediction. A state's shares are as the DFT code divides it among the atoms, and another division would give other shares.", "zero_of_the_shifts": "The blank only adds HfO₂ to HfO₂, which should shift nothing, yet its vacuum step lies 0.26 ± 0.05 V from that of the stack with no layer, for an unknown cause. So the zero of these shifts is unsure by about that much, and those from the blank were mostly more negative than the measured ones. This layer's mean shift is negative from the blank and positive from the stack with no layer, so the calculation doesn't show which way it moves a threshold.", "threshold_shift_of_all_cells_V": {"mean": -0.135, "standard_error": 0.084, "cells": 128, "mean_from_the_stack_with_no_layer": 0.13}, "r2SCAN": {"vacuum_step_hafnia_less_silica_eV": -0.54, "slab_gap_eV": 4.366, "highest_filled_state_shares": {"O": 0.95, "Si": 0.0, "Hf": 0.04, "Lu": 0.0, "Al": 0.0}, "lowest_empty_state_shares": {"O": 0.66, "Si": 0.18, "Hf": 0.05, "Lu": 0.08, "Al": 0.02}, "threshold_shift_V": -1.078, "largest_force_left_eV_per_angstrom": 0.116, "dopants": {"Al": {"effective_coordination_number": 4.13, "oxygen_bond_angstrom": 1.777, "share_of_its_oxygens_on_Si": 0.43, "share_of_its_oxygens_on_Hf": 0.43}, "Lu": {"effective_coordination_number": 4.81, "oxygen_bond_angstrom": 2.161, "share_of_its_oxygens_on_Si": 0.25, "share_of_its_oxygens_on_Hf": 0.7}}, "Si_O_Si_bridges": 42, "oxygens_on_one_Si": 12, "O_O_bonds": 0}, "structure_from_the_learned_potentials": {"cell_angstrom": [10.5, 10.5, 29.0], "elements": "O O O O Si O Si O O O O O Si O O Si Si Si O Si Si O O O Si O Si O O Si O O O Si O O O O O Si Si O O Si O O O O O Si Si O O O O O O Si Si O Si O O O Si Si O O Si O O Si O O Hf Hf O O O O O O O O O Hf Hf O Hf O Hf Hf Hf Hf O O Hf O Hf O O O O O O O O Hf Hf O Hf Hf Hf O O O Hf O O O O O O Hf O Hf O O O O O O Hf Hf O O O Hf O O O O Hf Hf O Lu Lu Lu O O O O O Al O Al O O O O Al Al O Lu", "tags": "10110000110111101011100100001110110111110001000101110100000011100101001011211212112221121211122221221211121222221122222121121111121221211112221211111111111111111111", "positions_angstrom": [[3.891, 8.25, 10.466], [8.443, 6.073, 7.918], [8.752, 2.809, 12.151], [5.063, 10.254, 11.975], [9.724, 2.888, 8.4], [2.887, 0.908, 8.104], [4.263, 3.494, 7.072], [10.034, 6.24, 5.909], [0.91, 9.114, 10.129], [3.643, 5.813, 13.674], [4.219, 4.968, 6.405], [9.673, 6.295, 10.468], [3.321, 1.896, 9.356], [1.358, 2.643, 13.026], [6.066, 5.17, 12.733], [7.697, 0.242, 5.93], [2.144, 3.403, 11.815], [8.454, 5.959, 6.285], [6.697, 1.868, 10.913], [4.509, 5.146, 12.384], [5.963, 3.507, 16.526], [3.634, 6.554, 8.267], [2.22, 6.694, 6.103], [10.187, 9.826, 12.298], [1.938, 1.7, 7.018], [7.77, 4.581, 5.695], [6.352, 8.117, 6.189], [4.83, 7.526, 6.045], [7.732, 4.364, 10.086], [5.814, 0.538, 10.671], [7.675, 7.389, 17.742], [3.028, 2.708, 6.316], [8.906, 8.833, 9.124], [8.846, 5.38, 9.374], [8.655, 2.882, 7.212], [9.06, 2.071, 9.664], [4.122, 8.406, 13.314], [8.43, 6.535, 14.784], [2.237, 2.381, 10.509], [8.023, 2.842, 10.742], [7.491, 9.409, 8.573], [9.236, 10.458, 5.486], [0.541, 7.594, 8.003], [0.895, 8.981, 11.756], [6.641, 9.567, 5.457], [3.904, 3.24, 8.664], [10.012, 4.357, 9.034], [6.646, 9.92, 9.871], [6.643, 8.289, 7.772], [3.446, 6.767, 9.869], [8.823, 3.117, 16.936], [1.867, 6.505, 9.99], [7.672, 0.173, 7.564], [0.829, 7.383, 12.155], [0.144, 10.117, 7.771], [0.609, 8.67, 5.602], [5.844, 3.1, 6.901], [0.024, 8.908, 8.851], [0.727, 7.261, 6.403], [7.322, 1.73, 5.377], [0.714, 6.169, 11.056], [3.678, 3.72, 12.257], [4.244, 5.806, 10.905], [1.306, 0.767, 5.846], [0.179, 10.134, 6.14], [3.85, 9.066, 11.862], [0.671, 2.4, 7.819], [9.468, 3.773, 15.606], [3.73, 6.478, 6.669], [7.495, 7.1, 5.643], [4.478, 1.004, 9.957], [7.357, 3.101, 6.284], [5.74, 1.935, 19.852], [10.39, 7.148, 17.65], [7.444, 7.107, 23.194], [0.727, 3.502, 19.452], [4.881, 4.013, 17.671], [8.591, 1.857, 23.622], [9.223, 8.912, 16.074], [8.918, 3.608, 21.809], [7.594, 8.928, 19.83], [7.423, 5.412, 19.697], [3.341, 5.353, 23.62], [0.944, 3.604, 21.617], [0.904, 8.856, 23.575], [0.751, 2.991, 15.112], [6.137, 10.497, 19.445], [8.593, 8.855, 23.623], [8.989, 8.846, 18.283], [6.192, 3.609, 21.61], [6.547, 7.181, 19.448], [3.717, 5.759, 18.127], [0.854, 6.861, 19.404], [7.444, 3.607, 23.196], [3.347, 8.86, 23.619], [6.151, 8.858, 23.564], [4.783, 8.859, 22.089], [5.596, 1.949, 16.239], [10.035, 8.857, 22.1], [3.346, 1.857, 23.618], [6.296, 4.357, 15.262], [3.663, 3.607, 21.802], [3.433, 6.26, 16.138], [5.13, 7.216, 17.967], [10.414, 1.112, 14.585], [3.667, 7.108, 21.809], [6.614, 10.206, 14.999], [4.783, 1.859, 22.089], [7.446, 0.106, 23.196], [0.902, 1.858, 23.577], [10.034, 1.858, 22.101], [2.196, 3.606, 23.199], [3.839, 8.943, 17.849], [0.972, 5.339, 14.967], [8.916, 7.11, 21.804], [6.146, 5.358, 23.566], [2.196, 7.107, 23.2], [6.193, 7.106, 21.608], [0.945, 7.11, 21.616], [2.229, 2.134, 18.943], [3.666, 0.11, 21.802], [1.076, 1.805, 16.651], [2.675, 7.525, 18.779], [2.201, 0.107, 23.201], [3.041, 0.72, 15.305], [6.226, 3.913, 19.494], [4.81, 5.331, 19.904], [10.258, 1.83, 20.075], [4.538, 0.316, 18.082], [0.899, 5.361, 23.568], [10.3, 5.317, 20.058], [8.589, 5.36, 23.619], [4.78, 5.357, 22.091], [3.095, 1.644, 17.045], [6.15, 1.86, 23.563], [10.409, 8.701, 19.858], [7.14, 10.131, 17.685], [10.297, 6.988, 15.605], [4.925, 8.926, 19.862], [8.919, 0.107, 21.81], [0.945, 0.106, 21.62], [6.194, 0.106, 21.61], [0.48, 10.25, 16.042], [10.03, 5.36, 22.095], [9.805, 3.498, 18.115], [10.165, 1.351, 12.577], [1.02, 0.301, 19.402], [7.17, 8.238, 15.842], [7.294, 3.606, 17.543], [4.332, 8.764, 15.889], [10.104, 10.444, 17.868], [2.151, 10.093, 17.55], [1.175, 4.708, 11.601], [6.9, 5.65, 14.252], [2.747, 3.481, 15.697], [2.701, 5.11, 15.053], [5.916, 6.998, 14.738], [1.959, 5.069, 18.726], [2.358, 9.692, 12.082], [8.432, 1.638, 16.487], [4.219, 7.298, 14.79], [6.986, 0.761, 16.322], [1.06, 8.452, 15.231], [4.609, 10.305, 14.402]]}, "structure_after_r2SCAN": {"cell_angstrom": [10.5, 10.5, 29.0], "elements": "O O O O Si O Si O O O O O Si O O Si Si Si O Si Si O O O Si O Si O O Si O O O Si O O O O O Si Si O O Si O O O O O Si Si O O O O O O Si Si O Si O O O Si Si O O Si O O Si O O Hf Hf O O O O O O O O O Hf Hf O Hf O Hf Hf Hf Hf O O Hf O Hf O O O O O O O O Hf Hf O Hf Hf Hf O O O Hf O O O O O O Hf O Hf O O O O O O Hf Hf O O O Hf O O O O Hf Hf O Lu Lu Lu O O O O O Al O Al O O O O Al Al O Lu", "tags": "10110000110111101011100100001110110111110001000101110100000011100101001011211212112221121211122221221211121222221122222121121111121221211112221211111111111111111111", "positions_angstrom": [[3.912, 8.322, 10.402], [8.443, 6.073, 7.918], [8.832, 2.827, 12.139], [5.065, 10.305, 11.923], [9.724, 2.888, 8.4], [2.887, 0.908, 8.104], [4.263, 3.494, 7.072], [10.034, 6.24, 5.909], [0.896, 9.1, 10.139], [3.865, 5.782, 13.55], [4.219, 4.968, 6.405], [9.703, 6.303, 10.447], [3.345, 1.885, 9.338], [1.514, 2.666, 12.958], [6.247, 5.076, 12.545], [7.697, 0.242, 5.93], [2.233, 3.426, 11.725], [8.454, 5.959, 6.285], [6.74, 1.88, 10.927], [4.682, 5.135, 12.244], [6.294, 3.447, 16.335], [3.634, 6.554, 8.267], [2.22, 6.694, 6.103], [10.185, 9.808, 12.29], [1.938, 1.7, 7.018], [7.77, 4.581, 5.695], [6.352, 8.117, 6.189], [4.83, 7.526, 6.045], [7.751, 4.362, 10.076], [5.851, 0.566, 10.649], [8.036, 7.293, 17.549], [3.028, 2.708, 6.316], [8.905, 8.824, 9.108], [8.856, 5.387, 9.375], [8.655, 2.882, 7.212], [9.077, 2.068, 9.664], [4.268, 8.382, 13.212], [8.695, 6.476, 14.564], [2.247, 2.344, 10.468], [8.062, 2.857, 10.754], [7.491, 9.409, 8.573], [9.236, 10.458, 5.486], [0.541, 7.594, 8.003], [0.9, 8.956, 11.771], [6.641, 9.567, 5.457], [3.904, 3.24, 8.664], [10.012, 4.357, 9.034], [6.676, 9.925, 9.878], [6.643, 8.289, 7.772], [3.493, 6.82, 9.855], [9.14, 3.081, 16.749], [1.92, 6.557, 10.017], [7.672, 0.173, 7.564], [0.824, 7.359, 12.17], [0.144, 10.117, 7.771], [0.609, 8.67, 5.602], [5.844, 3.1, 6.901], [0.024, 8.908, 8.851], [0.727, 7.261, 6.403], [7.322, 1.73, 5.377], [0.746, 6.171, 11.04], [3.789, 3.749, 12.047], [4.386, 5.882, 10.817], [1.306, 0.767, 5.846], [0.179, 10.134, 6.14], [3.87, 9.084, 11.828], [0.671, 2.4, 7.819], [9.714, 3.688, 15.367], [3.73, 6.478, 6.669], [7.495, 7.1, 5.643], [4.555, 1.034, 9.877], [7.357, 3.101, 6.284], [6.168, 1.875, 19.626], [10.75, 7.11, 17.443], [7.815, 7.048, 22.992], [1.078, 3.461, 19.251], [5.208, 3.946, 17.472], [8.963, 1.799, 23.42], [9.538, 8.84, 15.866], [9.289, 3.55, 21.607], [7.963, 8.861, 19.637], [7.782, 5.348, 19.511], [3.712, 5.295, 23.417], [1.315, 3.546, 21.414], [1.276, 8.798, 23.372], [1.042, 2.949, 15.029], [6.509, 10.436, 19.243], [8.964, 8.797, 23.42], [9.338, 8.758, 18.087], [6.564, 3.551, 21.407], [6.902, 7.114, 19.248], [4.077, 5.704, 17.966], [1.213, 6.808, 19.198], [7.815, 3.549, 22.993], [3.718, 8.802, 23.416], [6.522, 8.8, 23.361], [5.154, 8.801, 21.886], [5.96, 1.878, 16.052], [10.406, 8.799, 21.898], [3.718, 1.799, 23.416], [6.584, 4.3, 15.062], [4.034, 3.549, 21.599], [3.729, 6.254, 15.996], [5.489, 7.159, 17.76], [10.706, 1.062, 14.464], [4.039, 7.049, 21.607], [7.005, 10.161, 14.784], [5.154, 1.801, 21.886], [7.818, 0.048, 22.993], [1.274, 1.8, 23.374], [10.406, 1.8, 21.899], [2.568, 3.547, 22.996], [4.188, 8.886, 17.694], [1.248, 5.289, 14.866], [9.287, 7.052, 21.601], [6.518, 5.3, 23.364], [2.568, 7.049, 22.997], [6.565, 7.047, 21.405], [1.317, 7.052, 21.413], [2.588, 2.084, 18.761], [4.038, 0.052, 21.6], [1.416, 1.704, 16.502], [3.047, 7.461, 18.633], [2.573, 0.048, 22.998], [3.371, 0.704, 15.126], [6.592, 3.856, 19.299], [5.174, 5.278, 19.706], [10.592, 1.791, 19.856], [4.876, 0.265, 17.92], [1.27, 5.303, 23.365], [10.661, 5.262, 19.853], [8.96, 5.302, 23.416], [5.152, 5.298, 21.888], [3.437, 1.588, 16.89], [6.522, 1.802, 23.36], [10.766, 8.639, 19.662], [7.455, 10.018, 17.462], [10.579, 6.969, 15.399], [5.297, 8.863, 19.664], [9.291, 0.049, 21.607], [1.316, 0.048, 21.417], [6.566, 0.048, 21.407], [0.818, 10.184, 15.858], [10.402, 5.302, 21.892], [10.207, 3.486, 17.848], [10.29, 1.357, 12.501], [1.352, 0.24, 19.196], [7.456, 8.161, 15.66], [7.63, 3.586, 17.344], [4.719, 8.731, 15.739], [10.437, 10.359, 17.67], [2.502, 10.017, 17.362], [1.217, 4.691, 11.515], [7.157, 5.594, 14.036], [3.047, 3.456, 15.583], [2.969, 5.084, 14.958], [6.178, 6.955, 14.499], [2.308, 5.018, 18.523], [2.367, 9.651, 12.077], [8.769, 1.57, 16.406], [4.484, 7.271, 14.649], [7.348, 0.689, 16.136], [1.378, 8.397, 15.004], [4.964, 10.282, 14.284]]}, "run_times": ["melt and quench of 2 cells with the learned potential PET-MAD, 64 runs (164 atoms): 1,995 to 9,779 s each on 4 vCPUs (AMD EPYC, Intel Xeon).", "r²SCAN relaxation, 128 runs (164 atoms): 112 to 1,323 s each on 16 vCPUs (AMD EPYC, Intel Xeon).", "HSE06 single point, 4 runs (164 atoms): 465 to 847 s each on 16 vCPUs (AMD EPYC, Intel Xeon)."]}